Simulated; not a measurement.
{"formula": "YNp2O6", "space_group": "P-3m1", "property": "magnetic ground state among collinear orders", "method": {"name": "r²SCAN", "program": "dft", "known_error": "On compounds of Ce, Yb and the actinides in our tests, it told rightly whether a magnet has a net moment or is an antiferromagnet in 29 of 41, and gave moments to 30 of 43 that have no magnetic order."}, "notes": ["The moments are spins alone, and a site's is that within a sphere whose radius is about 0.4 of its atom's shortest bond.", "A label such as O2 counts that element's sites, in the structure's order.", "The values with spin–orbit coupling rest on a further run, with no atom moved and the spins started along c. All the others leave it out. A small change in an actinide's spin doesn't show that the coupling matters little.", "The polarisation is averaged over about 0.1 eV.", "A partly filled 5f shell has several states in r²SCAN, and a calculation can end in one that is up to 0.1 eV per atom above the lowest, with another gap and another ranking of the magnetic orders.", "The moments on neptunium are the spins alone, without the orbital moment, which opposes the spin and is usually as large or larger. The real moments on neptunium, and their order, may be quite different, or they may vanish.", "r²SCAN can give a metal moments that are too large, or that the real one lacks, and can choose the wrong order."], "caution": "Some of these results are doubtful; see the notes after them.", "values": {"magnetic_order": "ferromagnetic", "kind_of_order_is_decided_in_this_method": false, "net_moment_μB_per_formula_unit": 5.0, "magnetisation_T": 0.5, "site_moments_μB": {"Np": 2.19, "O2": -0.05, "O3": -0.05}, "spin_polarisation_at_fermi_level_percent": 100, "whole_band_gap_of_the_insulating_spin_eV": 3.38, "with_spin_orbit": {"sizes_of_spin_moments_μB": {"Np": 2.07}, "net_spin_moment_μB_per_formula_unit": 4.77}, "without_it_on_the_same_k_points": {"sizes_of_spin_moments_μB": {"Np": 2.19}, "net_spin_moment_μB_per_formula_unit": 5.0}, "list_of_orders": [{"order": "parallel spins", "energy_meV_per_magnetic_atom": 0}, {"order": "spins opposed in none of the Np–Np pairs at 3.74 Å, none at 3.81 Å and all at 6.36 Å", "energy_meV_per_magnetic_atom": 1.7}, {"order": "spins opposed in none of the Np–Np pairs at 3.74 Å, half at 3.81 Å and half at 6.36 Å", "energy_meV_per_magnetic_atom": 13.3}, {"order": "spins opposed in none of the Np–Np pairs at 3.74 Å, all at 3.81 Å and all at 6.36 Å", "energy_meV_per_magnetic_atom": 25}, {"order": "spins opposed in all of the Np–Np pairs at 3.74 Å, all at 3.81 Å and all at 6.36 Å", "energy_meV_per_magnetic_atom": 34}]}, "structure": {"cell": {"a": 3.851, "c": 9.032}, "sites": [["Y", "1a", 0, 0, 0], ["Np", "2d", "1/3", "2/3", 0.3306], ["O", "2c", 0, 0, 0.2624], ["O", "2d", "1/3", "2/3", 0.0943], ["O", "2d", "1/3", "2/3", 0.5804]], "relaxed_in": "r²SCAN", "starting_structure": "a calculated one from the Alexandria database"}, "ground_state": {"method": "r²SCAN", "program": "dft", "energy_above_hull_meV_per_atom": 24}, "notes_on_the_results": {"notes": ["By their coarse meshes of k-points, the list's energies can be several meV off.", "Another structure of this formula, one built by analogy with a form of YU₂O₆, in space group Immm, lies 8 meV per atom below the crystal.", "The magnetic order is undecided, since the lowest states are too close to rank with confidence. One of them has opposed spins and no net moment, and the values are for another.", "This is the lowest state found from 20 collinear starts. The list's distances and energies, per Np, are from rougher runs with fewer k-points, on one structure close to the final one. With the two compared states relaxed and with the full k-points, the best other state lies 1.8 meV per Np higher. The list leaves out further states, from +53 up.", "Parallel spins gain 16.2 meV per Np on leaving the crystal's symmetry, under which the electrons share a degenerate level's orbitals equally. That comes from filling some of those orbitals rather than others, together with the distortion, and mostly from the filling if the atoms hardly move.", "Spin–orbit coupling, which the search of orders leaves out, splits an f shell's levels by itself, so the real crystal may gain nothing by distorting.", "A distortion to a lower symmetry strains the crystal by up to 1.5% and shifts atoms by up to 0.02 Å, which is averaged out in the structure that is given. Before that averaging, Np has 8 O at 2.13 to 2.38 Å.", "It is a half-metal, with its gap in the minority spin. r²SCAN puts the filled 5f levels of neptunium too high and the empty ones too low, which can close a gap, and then makes its magnetic order and spin polarisation unreliable. Such salts are usually insulators, so the real crystal may well have a gap.", "Spin–orbit coupling takes the ground state's density of states at the Fermi level from 0.61 to 0.75 per eV per atom."]}}